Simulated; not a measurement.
{"title": "On GaF₃(01-12) with one added GaF₃ unit, one Ga atom takes 2 C₂H₅ in exchange for the surface's halide", "sort": "ligand exchange", "process": "A model of a step in thermal atomic layer etching. Materials and reagents are varied systematically, so this pair needn't be a known or workable etch.", "surface": "GaF₃(01-12) with one added GaF₃ unit. The reacting atom is the added Ga. It starts with 6 F as neighbours, of which 1 F is terminal.", "notation": "Each energy is that of its equation's right side less the left, so it's negative where energy is released. What isn't in square brackets is a gas.", "series": [{"series": "On fluorides and fluorinated surfaces, a metal atom takes 2 C₂H₅ in exchange for the surface's halide", "what_changes": "the surface", "here": "GaF₃(01-12) with one added GaF₃ unit"}, {"series": "On surfaces of GaF₃, a metal atom takes 2 C₂H₅ in exchange for the surface's halide", "what_changes": "the face or the site", "here": "GaF₃(01-12) with one added GaF₃ unit"}, {"series": "On GaF₃(01-12) with one added GaF₃ unit, one Ga atom takes 2 of an anionic ligand in exchange for the surface's halide", "what_changes": "the ligand", "here": "C₂H₅"}, {"series": "On GaF₃(01-12) with one added GaF₃ unit, one Ga atom takes one C₂H₅ after another", "what_changes": "their number", "here": 2}], "method": {"slab": "The slab was cut from the crystal, at r²SCAN+rVV10's lattice, as a stoichiometric and nonpolar one whose ending the learned potential PET-MAD chose. Both its sides were relaxed in r²SCAN+rVV10 before its lowest atoms were held. One formula unit was then put on top, in the lowest place that the potential found, as a model of a rough surface. For this record DFT relaxed all but the 56 held atoms of the slab's 196 (Ga₄₉F₁₄₇), in a periodic cell of 14.21 by 14.21 Å at 86° (2.01 nm²) that is 32.5 Å high.", "dft": "Plane-wave PAW DFT in our DFT code, with a cutoff of 570 eV (around which the plane waves fade out), the Γ point alone, Gaussian smearing of 0.02 eV and a dipole correction. Each gas is one molecule in a box, at the same cutoff. Structures were converged on r²SCAN+rVV10's own forces, to 0.03 eV/Å unless a doubt says otherwise, by our optimiser, in which a learned potential only chooses the next point. Each energy is then a single point with a search for lower electronic states, magnetic ones included. The values in HSE06-D3(BJ), rev-vdW-DF2, RPBE and ωB97M-V are such single points on r²SCAN+rVV10's structures, and not those methods' own minima or saddles. RPBE has no dispersion term, so can put a state that dispersion binds, as it does a large adsorbed molecule, far too high.", "search": "Each changed surface was searched with the potential PET-MAD-S 1.6, learned from r²SCAN without spin, with D3(BJ) added, in 144 to 480 relaxations from random starts, short hot dynamics, ligands placed anew and hops of anions. Only forms in which every ligand is whole and bonded to the reacting atom, and no other metal atom has moved by over 1.6 Å, were counted. Those counts include a deeper search, from new starts and with more moves of anions, for the surface with 2 C₂H₅ on its Ga atom and 2 F fewer and the surface without its Ga atom and 3 F. The vacancy was also searched without the limit on moves, which gained 0.1 eV at most. Molecules' shapes and spins were searched with the learned potential OrbMol-v2. DFT relaxed the lowest one or few of each, and its own lowest is given. A lower form may exist.", "crystal": "The bulk crystal is GaF₃ in the space group R-3c, relaxed in r²SCAN+rVV10, with a 5×5×5 mesh of k-points."}, "known_errors": ["This sort missed our check against the temperatures at which chlorosilanes and TiCl₄ begin to etch fluoride powders, which tests only an order. Over 17 cases, the energy of an atom's whole removal from one flat face in r²SCAN+rVV10 put 28 of 38 like pairs (74%) in the measured order, where the mark was 75% and chance gives 50%. Those cases rest on seven slabs, and no other ligand or sort of surface was tested.", "A search with twice the effort and another seed led DFT to a form of one of the changed surfaces over 0.1 eV lower in 11 of 46 repeated cases (by up to 1.33 eV). Those repeats were made without any deeper search. On halides, slabs with 1.5 to 2.1 times the atoms changed 12 cases' energies by 0.076 eV on average (2.1% of their mean size), and by at most 0.22. VASP, on the same structures and where it found the same total moments, changed 26 cases' energies by 0.035 eV on average (1.3% of their mean size), and by at most 0.18. A finer k-mesh changed 24 cases' energies by 0.007 eV on average (0.2% of their mean size), and by at most 0.08.", "With two or more ligands on the atom, one search alone can miss a far lower form. ", "Molecules and crystals passed our check of the changes between like cases, against measured or tabulated enthalpies, which include the vibrations that these energies lack. r²SCAN+rVV10's mean errors, with their shares of the enthalpies' mean size, were 0.17 eV (5%) for 19 sublimations of halides, 0.10 eV (9%) for 13 gaseous dimers and adducts, 0.31 eV (33%) for 9 gas reactions that each exchange two to four F for Cl (half of it from InF₃ alone) and 0.33 eV (35%) for 4 reactions that form gaseous acetylacetonates. In the first two groups its values mostly lie above the enthalpies. On r²SCAN+rVV10's structures the four shares were 4, 8, 50 and 52% in HSE06-D3(BJ); 11, 10, 39 and 46% in rev-vdW-DF2; 43, 42, 41 and 53% in RPBE; 4, 5, 35 and 24% in ωB97M-V.", "Energies are electronic ones, extrapolated to no smearing, with no zero-point, thermal or entropy terms and no spin–orbit coupling. They hold for this slab and coverage, and the slab's size wasn't varied for this case.", "These are differences between minima. No barrier was calculated, nor any decomposition of the ligands, and each gas is the one written molecule, though some would condense or form larger ones."], "values": [{"quantity": "energy to take up the last ligand from its acid", "definition": "[the surface with 1 C₂H₅ on its Ga atom and 1 F fewer] + C₂H₆ → [the surface with 2 C₂H₅ on its Ga atom and 2 F fewer] + HF", "eV": {"r²SCAN+rVV10": 1.38, "HSE06-D3(BJ)": 1.01, "rev-vdW-DF2": 1.02, "RPBE": 0.87, "ωB97M-V": 1.21}, "agreement": "The 4 methods with dispersion agree on the sign, and span 0.37 eV, or 27% of r²SCAN+rVV10's value. RPBE, without dispersion, has the same sign as r²SCAN+rVV10."}, {"quantity": "energy for the atom to leave with its ligands", "definition": "[the surface with 2 C₂H₅ on its Ga atom and 2 F fewer] → [the surface without its Ga atom and 3 F] + GaF(C₂H₅)₂", "eV": {"r²SCAN+rVV10": 2.84, "HSE06-D3(BJ)": 2.61, "rev-vdW-DF2": 2.4, "RPBE": 1.32, "ωB97M-V": 2.76}, "agreement": "The 4 methods with dispersion agree on the sign, and span 0.44 eV, or 15% of r²SCAN+rVV10's value. RPBE, without dispersion, has the same sign as r²SCAN+rVV10."}, {"quantity": "energy for the atom to leave as its plain halide", "definition": "[the starting surface] → [the surface without its Ga atom and 3 F] + GaF₃", "eV": {"r²SCAN+rVV10": 3.0, "HSE06-D3(BJ)": 2.49, "rev-vdW-DF2": 2.16, "RPBE": 0.95, "ωB97M-V": 2.8}, "agreement": "The 4 methods with dispersion agree on the sign, and span 0.84 eV, or 28% of r²SCAN+rVV10's value. RPBE, without dispersion, has the same sign as r²SCAN+rVV10."}, {"quantity": "energy of the whole removal from this site", "definition": "[the starting surface] + 2 C₂H₆ → [the surface without its Ga atom and 3 F] + GaF(C₂H₅)₂ + 2 HF", "eV": {"r²SCAN+rVV10": 4.75, "HSE06-D3(BJ)": 4.04, "rev-vdW-DF2": 3.74, "RPBE": 2.64, "ωB97M-V": 4.43}, "agreement": "The 4 methods with dispersion agree on the sign, and span 1.01 eV, or 21% of r²SCAN+rVV10's value. RPBE, without dispersion, has the same sign as r²SCAN+rVV10."}, {"quantity": "energy of the whole removal from the bulk crystal", "definition": "[one Ga atom's share of the bulk crystal] + 2 C₂H₆ → GaF(C₂H₅)₂ + 2 HF", "eV": {"r²SCAN+rVV10": 4.68, "HSE06-D3(BJ)": 4.08, "rev-vdW-DF2": 3.8, "RPBE": 2.83, "ωB97M-V": 4.38}, "agreement": "The 4 methods with dispersion agree on the sign, and span 0.88 eV, or 19% of r²SCAN+rVV10's value. RPBE, without dispersion, has the same sign as r²SCAN+rVV10."}, {"quantity": "dimerisation energy of the product", "definition": "2 GaF(C₂H₅)₂ → (GaF(C₂H₅)₂)₂", "eV": {"r²SCAN+rVV10": -1.83, "HSE06-D3(BJ)": -1.63, "rev-vdW-DF2": -1.52, "RPBE": -0.96, "ωB97M-V": -1.75}, "agreement": "The 4 methods with dispersion agree on the sign, and span 0.31 eV, or 17% of r²SCAN+rVV10's value. RPBE, without dispersion, has the same sign as r²SCAN+rVV10."}, {"quantity": "energy to take up the last ligand from another reagent", "definition": "[the surface with 1 C₂H₅ on its Ga atom and 1 F fewer] + Zn(C₂H₅)₂ → [the surface with 2 C₂H₅ on its Ga atom and 2 F fewer] + ZnF(C₂H₅)", "eV": {"r²SCAN+rVV10": 0.06, "HSE06-D3(BJ)": -0.21, "rev-vdW-DF2": -0.24, "RPBE": -0.42, "ωB97M-V": -0.05}, "agreement": "The 4 methods with dispersion disagree on the sign, and span 0.30 eV. RPBE, without dispersion, has the opposite sign to r²SCAN+rVV10."}, {"quantity": "energy of the whole removal from this site by that reagent", "definition": "[the starting surface] + 2 Zn(C₂H₅)₂ → [the surface without its Ga atom and 3 F] + GaF(C₂H₅)₂ + 2 ZnF(C₂H₅)", "eV": {"r²SCAN+rVV10": 2.12, "HSE06-D3(BJ)": 1.61, "rev-vdW-DF2": 1.21, "RPBE": 0.07, "ωB97M-V": 1.91}, "agreement": "The 4 methods with dispersion agree on the sign, and span 0.91 eV, or 43% of r²SCAN+rVV10's value. RPBE, without dispersion, has the same sign as r²SCAN+rVV10."}], "notes": ["With 2 C₂H₅, the Ga atom has moved 2.1 Å from its site."], "states": {"about": "All of these are r²SCAN+rVV10's, unless a key names another method. An atom's number is its place in the cell, and a bonded neighbour is any atom within about 1.3 times the sum of the covalent radii. A slab's gap and edges are those of the whole thin slab at its k-points, surface states and underside included, so they aren't the material's own. Where a molecule has no bound empty level, its LUMO is a state of its box. The dipole is the whole cell's, and is positive where its positive end is on top. Numbers differ from state to state. Positions are those of the reacting atom, its ligands and their bonded neighbours, or of the atoms around a vacancy, with the vacuum along +z.", "each": [{"state": "the starting surface", "formula": "Ga₄₉F₁₄₇", "bonded_neighbours_Å": {"Ga193": "F195 1.72, F194 1.91, F196 1.93, F177 1.97, F184 1.98, F172 2.29"}, "bonds_that_tie_it_to_the_surface_Å": {"Ga193": [1.91, 1.93, 1.97, 1.98, 2.29]}, "bader_charges_e": {"Ga193": 2.18}, "gap_eV": {"r²SCAN+rVV10": 4.47, "HSE06-D3(BJ)": 6.02}, "band_edges_from_the_vacuum_eV": {"r²SCAN+rVV10": {"highest_filled": -10.18, "lowest_empty": -5.71}, "HSE06-D3(BJ)": {"highest_filled": -11.37, "lowest_empty": -5.35}}, "dipole_e_Å": 0.08, "positions_Å": "F172 0.56 9.53 14.96; F177 -1.67 8.30 16.71; F184 1.10 10.98 16.79; Ga193 -0.15 9.48 17.13; F194 -1.40 10.79 16.54; F195 -0.20 9.50 18.85; F196 1.08 8.05 16.71"}, {"state": "the surface with 1 C₂H₅ on its Ga atom and 1 F fewer", "formula": "Ga₄₉C₂H₅F₁₄₆", "other_starts_relaxed_by_dft_lie_higher_by_eV": [0.01, 0.27, 0.45], "bonded_neighbours_Å": {"Ga193": "C196 1.94, F194 1.96, F195 2.06, F177 2.06, F184 2.09, F172 2.26"}, "bonds_that_tie_it_to_the_surface_Å": {"Ga193": [1.96, 2.06, 2.06, 2.09, 2.26]}, "ligands'_bonds_to_metal_atoms_Å": ["C₂H₅: C196–Ga193 1.94"], "rise_from_its_starting_place_Å": 0.07, "bader_charges_e": {"Ga193": 1.79, "C196": -0.33, "sum over the ligands": -0.2}, "gap_eV": {"r²SCAN+rVV10": 3.12, "HSE06-D3(BJ)": 4.08}, "dipole_e_Å": 0.87}, {"state": "the surface with 2 C₂H₅ on its Ga atom and 2 F fewer", "formula": "Ga₄₉C₄H₁₀F₁₄₅", "other_starts_relaxed_by_dft_lie_higher_by_eV": [0.01, 0.06], "bonded_neighbours_Å": {"Ga192": "C195 1.94, C202 1.94, F194 1.99, F96 2.05"}, "bonds_that_tie_it_to_the_surface_Å": {"Ga192": [1.99, 2.05]}, "ligands'_bonds_to_metal_atoms_Å": ["C₂H₅: C195–Ga192 1.94", "C₂H₅: C202–Ga192 1.94"], "rise_from_its_starting_place_Å": 0.98, "bader_charges_e": {"Ga192": 1.48, "C195": -0.36, "C202": -0.35, "sum over the ligands": -0.61}, "gap_eV": {"r²SCAN+rVV10": 1.85, "HSE06-D3(BJ)": 2.78}, "band_edges_from_the_vacuum_eV": {"r²SCAN+rVV10": {"highest_filled": -6.88, "lowest_empty": -5.04}, "HSE06-D3(BJ)": {"highest_filled": -7.45, "lowest_empty": -4.67}}, "dipole_e_Å": 0.82, "positions_Å": "F96 -2.66 8.27 16.71; Ga192 -2.02 9.63 18.11; F194 -1.48 10.80 16.59; C195 -3.68 10.45 18.68; C196 -3.59 11.98 18.77; H197 -3.96 10.02 19.65; H198 -4.46 10.16 17.98; H199 -4.55 12.40 19.07; H200 -3.32 12.43 17.82; H201 -2.85 12.30 19.51; C202 -0.33 8.85 18.65; C203 0.62 9.87 19.30; H204 0.13 8.41 17.76; H205 -0.54 8.02 19.33; H206 0.19 10.30 20.21; H207 0.85 10.69 18.62; H208 1.56 9.40 19.58"}, {"state": "C₂H₆", "formula": "C₂H₆", "bonded_neighbours_Å": {"H1": "C2 1.09"}, "bader_charges_e": {"H1": -0.02, "C2": 0.06}}, {"state": "HF", "formula": "HF", "bonded_neighbours_Å": {"H1": "F2 0.92"}, "bader_charges_e": {"H1": 0.72, "F2": -0.72}}, {"state": "the surface without its Ga atom and 3 F", "formula": "Ga₄₈F₁₄₄", "other_starts_relaxed_by_dft_lie_higher_by_eV": [0.28, 0.46], "bonded_neighbours_Å": {"F172": "Ga44 1.84, Ga48 1.94", "F184": "Ga48 1.74", "F177": "Ga15 1.74", "Ga44": "F173 1.83, F96 1.84, F172 1.84, F171 1.85, F175 1.85", "Ga29": "F78 1.83, F135 1.84, F116 1.84, F77 1.85, F97 1.85"}, "gap_eV": {"r²SCAN+rVV10": 4.49, "HSE06-D3(BJ)": 6.03}, "dipole_e_Å": 0.01, "positions_Å": "Ga29 -2.14 11.32 14.68; Ga44 1.17 7.77 14.68; F172 1.01 9.45 15.44; F177 -2.69 8.33 16.70; F184 1.10 11.87 16.70"}, {"state": "GaF(C₂H₅)₂", "formula": "GaC₄H₁₀F", "bonded_neighbours_Å": {"Ga1": "F2 1.77, C10 1.95, C3 1.95"}, "bader_charges_e": {"Ga1": 1.46, "F2": -0.76, "C3": -0.36, "C10": -0.36}, "homo_lumo_gap_eV": {"r²SCAN+rVV10": 5.2, "HSE06-D3(BJ)": 5.95}, "positions_Å": "Ga1 8.04 7.94 8.65; F2 8.19 6.19 8.41; C3 8.11 8.40 10.55; C4 7.95 9.88 10.89; H5 7.34 7.79 11.04; H6 9.06 8.00 10.92; H7 6.99 10.27 10.55; H8 8.73 10.49 10.43; H9 8.01 10.05 11.97; C10 7.85 8.87 6.95; C11 7.80 10.40 7.02; H12 6.94 8.47 6.49; H13 8.67 8.53 6.32; H14 8.71 10.81 7.46; H15 6.96 10.75 7.63; H16 7.68 10.84 6.03"}, {"state": "GaF₃", "formula": "GaF₃", "bonded_neighbours_Å": {"Ga1": "F4 1.72, F2 1.72, F3 1.72"}, "bader_charges_e": {"Ga1": 2.07, "F4": -0.69}}, {"state": "(GaF(C₂H₅)₂)₂", "formula": "Ga₂C₈H₂₀F₂", "bonded_neighbours_Å": {"Ga1": "C10 1.95, C3 1.95, F18 1.96, F2 1.96", "Ga17": "C26 1.95, C19 1.95, F2 1.96, F18 1.96"}, "bader_charges_e": {"Ga1": 1.52, "Ga17": 1.51, "F18": -0.78, "C26": -0.35}}, {"state": "Zn(C₂H₅)₂", "formula": "ZnC₄H₁₀", "bonded_neighbours_Å": {"Zn1": "C2 1.93, C9 1.93"}, "bader_charges_e": {"Zn1": 0.78, "C9": -0.31}}, {"state": "ZnF(C₂H₅)", "formula": "ZnC₂H₅F", "bonded_neighbours_Å": {"Zn1": "F2 1.74, C3 1.90"}, "bader_charges_e": {"Zn1": 0.99, "F2": -0.72, "C3": -0.27}}]}, "run_times": ["r²SCAN+rVV10 relaxation in our DFT code, with the learned potential PET-MAD choosing the steps, 14 runs (192 to 208 atoms): 109 to 699 s each on 16 vCPUs (AMD EPYC, Intel Xeon).", "r²SCAN+rVV10 single point in our DFT code, with a search for lower electronic states, 14 runs (192 to 208 atoms): 132 to 470 s each on 16 vCPUs (AMD EPYC, AMD EPYC 9755, Intel Xeon).", "search for low forms with the learned potential PET-MAD and D3(BJ), 8 runs (192 to 208 atoms): 1,779 to 5,739 s each on 16 vCPUs (AMD EPYC, Intel Xeon).", "rev-vdW-DF2 single point in our DFT code, with a search for lower electronic states, 5 runs (192 to 208 atoms): 103 to 332 s each on 16 vCPUs (AMD EPYC, Intel Xeon).", "RPBE single point in our DFT code, with a search for lower electronic states, 5 runs (192 to 208 atoms): 83 to 322 s each on 16 vCPUs (AMD EPYC, Intel Xeon).", "HSE06-D3(BJ) single point in our DFT code, with a search for lower electronic states, 3 runs (192 to 196 atoms): 747 to 936 s each on 16 vCPUs (Intel Xeon).", "a run of our DFT code that needed more memory, 3 runs (192 to 196 atoms): 757 to 2,303 s each on 16 vCPUs (AMD EPYC, Intel Xeon).", "ωB97M-V single point in our DFT code, with a search for lower electronic states, 3 runs (192 to 196 atoms): 1,040 to 5,273 s each on 32 vCPUs (AMD EPYC, Intel Xeon).", "HSE06-D3(BJ) single point in our DFT code, with a search for lower electronic states, 2 runs (202 to 208 atoms): 27 to 29 s each on one H100.", "ωB97M-V single point in our DFT code, with a search for lower electronic states, 2 runs (202 to 208 atoms): 76 to 88 s each on one H100.", "search for a molecule's low forms with the learned potential OrbMol-v2, 7 runs (2 to 31 atoms): 11 to 186 s each on 8 vCPUs (AMD EPYC, Intel Xeon).", "r²SCAN+rVV10 relaxation of a molecule in our DFT code, with the learned potential OrbMol-v2 choosing the steps, 7 runs (2 to 32 atoms): 12 to 72 s each on 16 vCPUs (AMD EPYC).", "r²SCAN+rVV10 single point of a molecule in our DFT code, with a search for lower electronic states, 6 runs (2 to 16 atoms): 29 to 119 s each on 8 vCPUs (AMD EPYC, Intel Xeon).", "rev-vdW-DF2 single point of a molecule in our DFT code, with a search for lower electronic states, 6 runs (2 to 16 atoms): 18 to 37 s each on 8 vCPUs (AMD EPYC).", "RPBE single point of a molecule in our DFT code, with a search for lower electronic states, 6 runs (2 to 16 atoms): 9 to 20 s each on 8 vCPUs (AMD EPYC).", "HSE06-D3(BJ) single point of a molecule in our DFT code, with a search for lower electronic states, 3 runs (2 to 8 atoms): 19 to 24 s each on 8 vCPUs (AMD EPYC).", "ωB97M-V single point of a molecule in our DFT code, with a search for lower electronic states, 3 runs (2 to 8 atoms): 61 to 66 s each on 8 vCPUs (AMD EPYC).", "HSE06-D3(BJ) single point of a molecule in our DFT code, with a search for lower electronic states, 2 runs (16 to 32 atoms): 91 to 106 s each on 16 vCPUs (AMD EPYC, Intel Xeon).", "ωB97M-V single point of a molecule in our DFT code, with a search for lower electronic states, 2 runs (16 to 32 atoms): 146 to 331 s each on 16 vCPUs (Intel Xeon, Intel Xeon 6975P-C).", "r²SCAN+rVV10 single point of a molecule in our DFT code, with a search for lower electronic states (32 atoms): 146 s on 16 vCPUs (Intel Xeon).", "rev-vdW-DF2 single point of a molecule in our DFT code, with a search for lower electronic states (32 atoms): 36 s on 16 vCPUs (AMD EPYC).", "RPBE single point of a molecule in our DFT code, with a search for lower electronic states (32 atoms): 68 s on 16 vCPUs (Intel Xeon).", "HSE06-D3(BJ) single point of a molecule in our DFT code, with a search for lower electronic states, 2 runs (9 to 15 atoms): 10 to 13 s each on one H200.", "ωB97M-V single point of a molecule in our DFT code, with a search for lower electronic states, 2 runs (9 to 15 atoms): 15 to 20 s each on one H200.", "r²SCAN+rVV10 single point of the bulk crystal in our DFT code, with a search for lower electronic states (8 atoms): 5 s on 16 vCPUs (AMD EPYC).", "rev-vdW-DF2 single point of the bulk crystal in our DFT code, with a search for lower electronic states (8 atoms): 5 s on 16 vCPUs (AMD EPYC).", "RPBE single point of the bulk crystal in our DFT code, with a search for lower electronic states (8 atoms): 4 s on 16 vCPUs (AMD EPYC).", "HSE06-D3(BJ) single point of the bulk crystal in our DFT code, with a search for lower electronic states (8 atoms): 56 s on 16 vCPUs (AMD EPYC).", "ωB97M-V single point of the bulk crystal in our DFT code, with a search for lower electronic states (8 atoms): 18 s on one H200."]}